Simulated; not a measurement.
{"formula": "BaMn2(PO4)2", "space_group": "R-3", "property": "lattice thermal conductivity", "of": {"temperature_K": 300}, "method": {"name": "the phonons' Boltzmann equation with three-phonon, four-phonon and isotope scattering but none by spins, and wave-like tunnelling between branches, on forces from r²SCAN+U", "program": "The DFT code, phono3py 4.13 and FourPhonon 1.3, with our own scripts for the force constants", "known_error": "In our test of r²SCAN near 300 K on 44 crystals that are bonded in three dimensions, it lay typically 13% above single crystals' measured values and 50% above polycrystals', and one in ten was off by a factor of 2. None of those was a metal or a magnet, or held hydrogen."}, "notes": ["The crystal is taken as perfectly ordered, and any mixing of its elements on one kind of site, as in a solid solution, would usually lower the conductivity, and greatly if their masses differ widely.", "The conductivity is a mean over directions, for the perfect lattice as it is at 0 K, whether or not that survives to this temperature.", "The force constants were fitted to the forces in 108 randomly displaced supercells, with Born charges found by perturbation theory with PBEsol+U, on the crystal as relaxed in that, with a U of 3.9 eV on Mn.", "The forces are those of the antiferromagnetic state that was calculated, at 0 K. Heat that the spins carry is left out, and so is their scattering of phonons. That scattering would lower the lattice's part, above all where the spins are disordered. In our test at 300 K, MnF₂, MnO and MnTe, and NiO and Fe₂O₃ with a U, came out at 0.7 to 1.4 times their measured conductivities, but Cr₂O₃ at 3.4 times.", "The strongest bonds set the cubic forces' share, which says little of a loosely held atom.", "The carriers' medians are weighted by the heat that each mode carries, and that of the free path needn't be the product of the other two. These medians follow whichever modes still carry the heat, so more scattering can raise them.", "Branches are counted from the lowest at each wavevector.", "The phonons' mesh has 729 wavevectors, and a listed mode's share of the heat is that of all its equivalent wavevectors together. The modes nearest Γ also stand for the longer waves that the mesh misses, so their shares, and those of the lowest frequencies, depend on the mesh.", "Tunnelling between branches is in the conductivity, and is left out of the shares of the heat and of the medians.", "An element's sites are numbered in the order in which the structure lists them.", "The heat capacity and the diffusivity too are the vibrations' alone.", "Wavevectors q are in the reciprocal axes of the conventional cell.", "The remaining notes are on the crystal's structure and ground state.", "In our tests on oxides of divalent Mn or Ni, the gap in r²SCAN with a U was mostly too narrow, by up to 1.8 eV.", "r²SCAN+U can choose the wrong magnetic order, or give one to a crystal that really has none."], "values": {"conductivity_W_per_m_K": 2.3, "conductivity_by_axis_W_per_m_K": {"a": 2.7, "b": 2.7, "c": 1.5}, "isotopically_pure_conductivity_W_per_m_K": 2.3, "conductivity_in_100_nm_grains_W_per_m_K": 1.9, "conductivity_by_axis_within_one_100_nm_grain_W_per_m_K": {"a": 2.3, "b": 2.3, "c": 1.1}, "frequency_below_which_heat_is_carried_in_100_nm_grains_cm-1": {"50%": 77, "90%": 301}, "percent_of_heat_by_the_lowest_three_branches_in_100_nm_grains": 52, "lattice_thermal_diffusivity_mm2_per_s": 1.0, "isochoric_heat_capacity_MJ_per_m3_K": 2.29, "heat_carriers": {"median_free_path_nm": 9.3, "median_speed_km_per_s": 2.5, "median_lifetime_ps": 4.2, "percent_of_heat_capacity_that_carries_half_the_heat": 1.4}, "frequency_below_which_heat_is_carried_cm-1": {"50%": 59, "90%": 263}, "percent_of_heat_by_frequency_cm-1": {"0 to 100": 64, "100 to 200": 20, "200 to 300": 7, "300 to 400": 1, "400 to 500": 0, "500 to 600": 2, "over 600": 4}, "percent_of_heat_by_branch": {"1": 20, "2": 17, "3": 23, "4": 3, "5": 5, "6": 6, "7 to 39": 26}, "modes_that_carry_the_most_heat": [{"branch": 3, "at": "q = (1/9, 0, 0)", "equivalent_wavevectors": 6, "frequency_cm-1": 52, "speed_km_per_s": 5.4, "lifetime_ps": 11, "percent_of_heat": 6.8}, {"branch": 3, "at": "q = (0, 1/9, 1/3)", "equivalent_wavevectors": 6, "frequency_cm-1": 57, "speed_km_per_s": 5.0, "lifetime_ps": 8.2, "percent_of_heat": 3.6}, {"branch": 3, "at": "q = (0, 0, 1/3)", "equivalent_wavevectors": 2, "frequency_cm-1": 20, "speed_km_per_s": 4.0, "lifetime_ps": 59, "percent_of_heat": 3.5}, {"branch": 3, "at": "q = (1/9, 0, 1/3)", "equivalent_wavevectors": 6, "frequency_cm-1": 54, "speed_km_per_s": 4.9, "lifetime_ps": 8.0, "percent_of_heat": 3.4}, {"branch": 2, "at": "q = (1/9, 0, 0)", "equivalent_wavevectors": 6, "frequency_cm-1": 29, "speed_km_per_s": 3.2, "lifetime_ps": 14, "percent_of_heat": 3.0}, {"branch": 1, "at": "q = (1/9, 0, 0)", "equivalent_wavevectors": 6, "frequency_cm-1": 25, "speed_km_per_s": 2.9, "lifetime_ps": 14, "percent_of_heat": 2.6}, {"branch": 2, "at": "q = (0, 1/9, 1/3)", "equivalent_wavevectors": 6, "frequency_cm-1": 30, "speed_km_per_s": 2.9, "lifetime_ps": 14, "percent_of_heat": 2.1}, {"branch": 1, "at": "q = (0, 1/9, 1/3)", "equivalent_wavevectors": 6, "frequency_cm-1": 26, "speed_km_per_s": 2.5, "lifetime_ps": 18, "percent_of_heat": 1.9}], "heat_capacity_weighted_anharmonic_linewidth_percent_of_frequency": 2.7, "cubic_forces_at_classical_thermal_displacements_percent_of_harmonic": 14, "four_phonon_percent_of_heat_carrying_phonons_scattering": 11, "tunnelling_percent_of_conductivity": 12}, "structure": {"cell": {"a": 4.981, "c": 22.998}, "sites": [["Ba", "3a", 0, 0, 0], ["Mn", "6c", 0, 0, 0.1739], ["P", "6c", 0, 0, 0.4222], ["O", "6c", 0, 0, 0.3565], ["O", "18f", 0.0207, 0.3045, 0.555]], "relaxed_in": "r²SCAN+U (U = 1.7 eV on Mn)", "starting_structure": "a calculated one, made by putting other elements into a structure from the Materials Project or the Crystallography Open Database and relaxing it with the learned potential PET-OMat"}, "ground_state": {"method": "r²SCAN+U", "program": "dft", "energy_above_hull_meV_per_atom": 0, "magnetic_order": "antiferromagnetic"}, "notes_on_the_results": {"notes": ["The conductivity would be 12% higher without four-phonon scattering, and unchanged in the relaxation-time approximation.", "Our own correction for the longest sound waves, which phono3py's mesh samples poorly, gives 11% of the conductivity.", "The grains' walls are taken to scatter every phonon. The conductivity in grains includes 0.29 W/(m K) of tunnelling, which was calculated again with the walls' scattering added to the modes' widths. The values by axis within one grain include tunnelling.", "Tunnelling isn't calculated again for the mean values without four-phonon scattering and with one isotope of each element, but is held at 0.29 W/(m K).", "By the fitted force constants, the lowest optical mode at Γ is 82 cm⁻¹, moving the atoms mostly perpendicular to c, with 67% of its kinetic energy on Ba, 17% on Mn and 12% on O (11% on O2); and the lowest mode of the waves that double the cell, at q = (0, 0, 3/2), is 57 cm⁻¹, moving the atoms mostly perpendicular to c, with 90% of its kinetic energy on Ba. A mode can be low because its atoms are heavy, so these shares needn't show which atom is held most loosely.", "A separate calculation of its harmonic spectrum, by frozen waves, found no imaginary mode at its own wavevectors."]}, "run_times": {"this_property": ["Drawing of randomly displaced supercells: 2 s on 4 vCPUs (Intel Xeon).", "r²SCAN+U single point, 108 runs (spin-polarised): from 8 s (65 atoms, 4 k-points) to 37 s (52 atoms, 2×2×2 k-mesh) on 16 vCPUs (AMD EPYC), summing to 26 min.", "r²SCAN+U single point, 4 runs (39 atoms, 6 k-points, spin-polarised): 22 to 26 s each on 4 vCPUs (AMD EPYC), summing to 94 s.", "PBEsol+U single point, 2 runs (13 atoms, spin-polarised): 12 s (64 k-points) and 34 s (256 k-points) on 4 vCPUs (AMD EPYC).", "PBEsol+U relaxation (13 atoms, 64 k-points, spin-polarised, 6 steps): 20 s on 4 vCPUs (AMD EPYC).", "PBEsol+U single point with band energies (13 atoms, 256 k-points, bands at 79 k-points, spin-polarised): 17 s on 16 vCPUs (AMD EPYC).", "PBEsol+U single point with band energies (13 atoms, 256 k-points, bands at 22 k-points, spin-polarised): 42 s on 4 vCPUs (AMD EPYC).", "PBEsol+U DFPT permittivity and Born charges with their ground state (13 atoms, 64 k-points, further k-points of its own for the field's response, spin-polarised): 22 s on 16 vCPUs (AMD EPYC).", "phono3py and FourPhonon, phonon Boltzmann transport with three-phonon scattering and randomly sampled four-phonon processes, after a fit of force constants to given forces (13 atoms, 729 three-phonon q-points): 5.1 min on 16 vCPUs (AMD EPYC).", "Together these used 8.8 vCPU-hours."]}}